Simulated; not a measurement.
{"formula": "CeMn2Al10", "space_group": "Cmcm", "property": "electric field gradients and quadrupole couplings", "method": {"name": "r²SCAN", "program": "dft", "known_error": "In our tests on 74 crystals, none a known magnet or with a U, 83 quadrupole couplings lay typically 10% from the measured ones, but small ones can be far off, and in four salts with nearly degenerate d orbitals Fe's Mössbauer splittings were mostly 1.6 to 3 times too large."}, "notes": ["The gradients are for atoms at rest. Vzz is the tensor's principal value of largest size. A coupling is the size of eQVzz/h, for the isotope's tabulated quadrupole moment Q (Stone, IAEA, INDC(NDS)-0833, 2021). A site's number counts its element's sites in the structure's order.", "Spin–orbit coupling is left out, which can move the gradients at and beside Ce. In our tests it moved some heavy elements' by next to nothing, and Bi's in Bi₂Se₃ by over half.", "The gradients are those of the magnetic state, whose order, uneven filling of the orbitals or slight distortion can give a site a gradient or an asymmetry that the structure's symmetry forbids. Where it makes a site's atoms differ, the largest is given. An NQR line leaves out the hyperfine field of that order, which would split it.", "The remaining notes are on the crystal's structure and ground state.", "r²SCAN leaves the 4f electron of trivalent Ce at the Fermi level, which can make an insulator a metal. A partly filled 4f shell has several states in r²SCAN, and a calculation can end in one that is up to 0.1 eV per atom above the lowest.", "r²SCAN can give a metal moments that are too large, or that the real one lacks, and can choose the wrong order."], "caution": "Some of these results are doubtful; see the notes after them.", "values": {"sites": {"Ce": {"Vzz_1e21_V_per_m2": null}, "Mn": {"Vzz_1e21_V_per_m2": 0.96, "asymmetry": 0.9, "isotope": "55Mn", "quadrupole_coupling_size_MHz": 7.68, "highest_NQR_line_MHz": 2.06}, "Al1": {"Vzz_1e21_V_per_m2": -3.03, "asymmetry": 0.06, "Vzz_axis": "along b (towards a neighbouring Mn)", "isotope": "27Al", "quadrupole_coupling_size_MHz": 10.7, "highest_NQR_line_MHz": 3.22}, "Al2": {"Vzz_1e21_V_per_m2": 2.2, "asymmetry": 0.16, "Vzz_axis": "at 85° to its shortest bond (to Mn)", "isotope": "27Al", "quadrupole_coupling_size_MHz": 7.81, "highest_NQR_line_MHz": 2.33}, "Al3": {"Vzz_1e21_V_per_m2": 3.01, "asymmetry": 0.1, "Vzz_axis": "at 45° to its shortest bond (to Al)", "isotope": "27Al", "quadrupole_coupling_size_MHz": 10.7, "highest_NQR_line_MHz": 3.2}, "Al4": {"Vzz_1e21_V_per_m2": -0.47, "asymmetry": 0.82, "Vzz_axis": "along a (towards a neighbouring Al)", "isotope": "27Al", "quadrupole_coupling_size_MHz": 1.65, "highest_NQR_line_MHz": 0.451}, "Al5": {"Vzz_1e21_V_per_m2": 2.4, "asymmetry": 0.68, "Vzz_axis": "at 84° to its shortest bond (to Mn)", "isotope": "27Al", "quadrupole_coupling_size_MHz": 8.5, "highest_NQR_line_MHz": 2.37}}}, "structure": {"cell": {"a": 9.024, "b": 10.285, "c": 9.126}, "sites": [["Ce", "4c", 0, 0.121, 0.25], ["Mn", "8d", 0.25, 0.25, 0], ["Al", "8e", 0.2289, 0, 0], ["Al", "8f", 0, 0.161, 0.599], ["Al", "8f", 0, 0.3777, 0.0494], ["Al", "8g", 0.1506, 0.6272, 0.25], ["Al", "8g", 0.2328, 0.3636, 0.25]], "relaxed_in": "r²SCAN", "starting_structure": "a guess, made by putting other elements into another crystal's structure, and relaxing or resizing it with learned potentials"}, "ground_state": {"method": "r²SCAN", "program": "dft", "energy_above_hull_meV_per_atom": 0, "magnetic_order": "antiferromagnetic"}, "notes_on_the_results": {"notes": ["In 10²¹ V/m², Vzz comes out as +3.74 (asymmetry 0.79) at Ce. That isn't given as a value, since the f shell may be partly filled, and this calculation can't be relied on for which of its orbitals are filled.", "By Löwdin's projections, Al1's p orbital along the axis of Vzz holds 0.84 electrons, and the two across it 0.67 each on average; Al3's p orbital along the axis of Vzz holds 0.62 electrons, and the two across it 0.78 each on average; Al5's p orbital along the axis of Vzz holds 0.66 electrons, and the two across it 0.79 each on average. These counts move charge from anions to cations, so they compare only between sites with like neighbours, and to about 0.03 electron. In our tests an imbalance of under 0.2 electron followed the gradient poorly.", "At Mn, a coarser mesh of k-points may change the gradient by up to a quarter, or by 0.04 × 10²¹ V/m² where it is small.", "Where the asymmetry is near 1, Vzz's sign and axis say little."]}, "run_times": {"this_property": ["r²SCAN single point with electric field gradients, 2 runs (52 atoms, spin-polarised): 4.4 min (72 k-points) and 7.2 min (128 k-points) on 16 vCPUs (Intel Xeon).", "r²SCAN single point (52 atoms, 120 k-points, spin-polarised): 16 min on 16 vCPUs (Intel Xeon).", "Together these used 7.5 vCPU-hours."]}}